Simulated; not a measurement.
{"formula": "AgInGeSe4", "space_group": "I-4", "property": "Raman spectrum", "method": {"name": "harmonic modes at Γ, from force constants by displacements in r²SCAN+rVV10, and Born charges and Raman tensors by perturbation theory in r²SCAN, with Placzek's formula for a powder's areas at 532 nm and 300 K, off resonance", "program": "The DFT code, with our own scripts for the modes, their symmetries and their areas", "known_error": "In our tests on 40 insulators, half of 110 measured Raman lines were met within 1.4%, and nine in ten within 7%; the line of largest area was the one that is measured strongest in 8 of 10 crystals (whose spectra we took from memory), and no efficiency was set against a measured one."}, "notes": ["Strongest means of largest area. Widths aren't calculated, and a narrow line may stand taller.", "Only a few kinds of bond are examined in naming a mode's motion, so it may also stretch others.", "Stability away from Γ wasn't calculated.", "The remaining notes are on the crystal's structure and ground state.", "r²SCAN+rVV10 puts Cu's and Ag's filled d levels too high, so such a compound's gap is typically 0.6 to 1.1 eV too narrow, and can close."], "caution": "Some of these results are doubtful; see the notes after them.", "values": {"lines_allowed_by_symmetry": 13, "strongest_line_cm-1": 172, "strongest_line_percent_of_area": 30, "strongest_line_efficiency_1e-9_per_cm_per_sr": 6500, "total_efficiency_1e-9_per_cm_per_sr": 21000, "lines": [{"frequency_cm-1": 46, "symmetry": "E", "area_percent_of_strongest": null, "kinetic_energy_and_motion": "Ag 45%, Se 37%, In 18%"}, {"frequency_cm-1": 62, "symmetry": "B", "area_percent_of_strongest": 3, "kinetic_energy_and_motion": "Ag 61%, Se 17%"}, {"frequency_cm-1": 97, "symmetry": "E", "area_percent_of_strongest": 36, "kinetic_energy_and_motion": "Se 50%, Ge 27%, In 20%"}, {"frequency_cm-1": 100, "symmetry": "B", "area_percent_of_strongest": 9, "kinetic_energy_and_motion": "Se 47%, In 43%"}, {"frequency_cm-1": 132, "symmetry": "A", "area_percent_of_strongest": 63, "kinetic_energy_and_motion": "Se 100%"}, {"frequency_cm-1": 140, "symmetry": "E", "area_percent_of_strongest": 21, "kinetic_energy_and_motion": "Se 63%, Ag 34%"}, {"frequency_cm-1": 159, "symmetry": "B", "area_percent_of_strongest": 16, "kinetic_energy_and_motion": "Se 71%, Ag 15%"}, {"frequency_cm-1": 172, "symmetry": "A", "area_percent_of_strongest": 100, "kinetic_energy_and_motion": "Se 100%"}, {"frequency_cm-1": 191, "symmetry": "B", "area_percent_of_strongest": 5, "kinetic_energy_and_motion": "Se 76%, In 24%"}, {"frequency_cm-1": 203, "symmetry": "A", "area_percent_of_strongest": 62, "kinetic_energy_and_motion": "Se 100%"}, {"frequency_cm-1": 209, "symmetry": "E", "area_percent_of_strongest": 6, "kinetic_energy_and_motion": "Se 59%, In 41%"}, {"frequency_cm-1": 264, "symmetry": "E", "area_percent_of_strongest": 7, "kinetic_energy_and_motion": "Ge 60%, Se 39%; stretches Ge–Se"}, {"frequency_cm-1": 277, "symmetry": "B", "area_percent_of_strongest": 2, "kinetic_energy_and_motion": "Ge 62%, Se 38%; stretches Ge–Se"}], "optical_modes_by_where_symmetry_allows_them": {"Raman": "3A", "Raman and infrared": "5B + 5E"}, "mean_electronic_permittivity": 7.88}, "structure": {"cell": {"a": 5.772, "c": 10.904}, "sites": [["Ag", "2a", 0, 0, 0], ["In", "2c", 0, 0.5, 0.25], ["Ge", "2b", 0, 0, 0.5], ["Se", "8g", 0.2012, 0.2572, 0.6324]], "relaxed_in": "r²SCAN+rVV10", "starting_structure": "a calculated one from the Materials Project"}, "ground_state": {"method": "r²SCAN+rVV10", "program": "dft", "energy_above_hull_meV_per_atom": 0, "magnetic_order": "none"}, "notes_on_the_results": {"notes": ["Its lines under 50 cm⁻¹ aren't counted among the strongest, in the shares or in the efficiencies. They lie close to the laser's own line, and their areas go nearly as the inverse square of an unsure frequency. As calculated, and in percent of the strongest line above 50 cm⁻¹, the area is 30 at 46 cm⁻¹.", "In the vibration at 172 cm⁻¹, with the largest move of an atom taken as 0.1 Å, the first-order changes of length include +0.02 Å for Ge–Se (2.37 Å long), +0.07 Å for In–Se (2.61 Å long) and −0.07 Å for Ag–Se (2.65 Å long).", "With a least direct gap of only 1.36 eV in r²SCAN+rVV10, the Raman strengths are rough, and in our test a gap of 1.2 eV gave ZnO the wrong strongest line. They grow fast as a gap narrows, so any error in the gap shows in them, and a laser of 2.33 eV that is near the real gap, or above it, gives other strengths, by resonance.", "Polar modes are given at their transverse frequencies, with only the Raman area that is scattered within about 15 cm⁻¹ of those. Their longitudinal and oblique waves scatter at other frequencies, up to 289 cm⁻¹, and are left out of the lines, the total and the shares."]}, "run_times": {"this_property": ["r²SCAN+rVV10 finite-difference Γ-point phonons with their ground state (7 atoms, 128 k-points): 49 s on 16 vCPUs (AMD EPYC).", "r²SCAN DFPT permittivity and Born charges with their ground state (7 atoms, 128 k-points, 432-point k-mesh for the density and further k-points of its own for the field's response): 40 s on 16 vCPUs (AMD EPYC).", "r²SCAN DFPT Raman tensors and χ⁽²⁾ with their ground state (7 atoms, 4×4×4 k-mesh, 9×9×9 k-mesh for the density and further k-points of its own for the field's response): 7.2 min on 16 vCPUs (AMD EPYC).", "Together these used 2.3 vCPU-hours."]}}